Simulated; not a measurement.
{"formula": "WSe2", "space_group": "P6_3/mmc", "property": "pair of antisites", "of": {"defect": "Se and W on each other's sites", "charge": 0}, "method": {"name": "r²SCAN+rVV10 supercell, relaxed in a fixed cell", "program": "dft", "known_error": "It wasn't checked against measurement; in seven tests a larger cell changed it by up to 0.34 eV, and may change it by more where the two atoms aren't neighbours or leave their sites."}, "notes": ["Two nearby atoms of unlike elements, from among Se and W, were exchanged in a supercell of 72 atoms that repeats every 11.4 Å, and all atoms were relaxed in the fixed cell.", "Only the neutral defect was calculated, though in a crystal with a gap a charged one may cost less.", "The values leave out spin–orbit coupling.", "The remaining notes are on the crystal's structure and ground state.", "The gap in r²SCAN+rVV10 is typically 20 to 30% too narrow, by our tests."], "values": {"energy_to_exchange_two_nearby_atoms_eV": 8.52}, "structure": {"cell": {"a": 3.3, "c": 13.15}, "sites": [["W", "2c", "1/3", "2/3", 0.25], ["Se", "4f", "1/3", "2/3", 0.6233]], "relaxed_in": "r²SCAN+rVV10", "starting_structure": "a measured one from the Crystallography Open Database"}, "ground_state": {"method": "r²SCAN+rVV10", "program": "dft", "energy_above_hull_meV_per_atom": 0, "magnetic_order": "none"}, "notes_on_the_results": {"notes": ["The pair is Se–W (2.53 Å), whose exchange takes 8.52 eV.", "The mean distance to the atoms that were nearest to each site goes from 2.53 to 2.45 Å with W on Se's site and from 2.53 to 2.92 Å with Se on W's site. The distances that shorten by 0.4 Å or more, to under 3.6 Å, are 2 Se–W from 3.30 to 2.60 Å, 1 W–W from 4.16 to 3.42 Å and 2 Se–Se from 4.16 to 3.44 Å. Besides, 1 Se and 1 W move by 1.0 to 1.2 Å.", "The crystal's gap in r²SCAN+rVV10 is 1.12 eV, and the swap leaves 4.0 empty states in it, about 0.8 eV above the valence band. Its filled levels lie up to about 0.2 eV above the valence band.", "A learned potential (PET-OMat) gave DFT its first guess. It also pushed the atoms around this pair to look for other minima, and the lowest that it reached in that way led DFT to a higher form. Also relaxed: the same pair from a pushed guess, 0.45 eV higher. The relaxation kept any symmetry that the pair has, which may be all that stops its atoms from going back."]}, "run_times": {"this_property": ["The learned potential PET-OMat, relaxations of a supercell with an antisite pair (72 atoms, 1 defect position): 43 s on 16 vCPUs (AMD EPYC).", "r²SCAN+rVV10 relaxation in a fixed cell, 3 runs (72 atoms, 2×2×2 k-mesh): from 5.3 min (4 steps) to 28 min (8 steps) on 16 vCPUs (AMD EPYC), summing to 43 min.", "r²SCAN+rVV10 single point, 5 runs (72 atoms): from 2.0 min (18 k-points) to 14 min (2×2×2 k-mesh, spin-polarised) on 16 vCPUs (AMD EPYC), summing to 40 min.", "r²SCAN+rVV10 single point, 2 runs (6 atoms): 6 s (96 k-points) and 9 s (216 k-points) on 4 vCPUs (Intel Xeon).", "Together these used 22 vCPU-hours.", "Its runs, timed or not, include those on the perfect crystal."]}}